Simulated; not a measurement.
{"formula": "Pb2CuO2Cl2", "space_group": "I4/mmm", "property": "effective masses", "method": {"name": "r²SCAN+rVV10 without spin–orbit coupling or phonons, as the bare bands' conductivity masses, averaged over each edge's carriers at 300 K", "program": "The DFT code and BoltzTraP2 26.3.1", "known_error": "We have no test on magnets, whose masses depend strongly on the functional."}, "notes": ["A carrier's mass is the harmonic mean over directions.", "The distance to the next band is the least at one k-point, among the states within 0.1 eV of the edge.", "The moments are held in their order, which a real crystal may have lost at 300 K. Another order, even of nearly the same energy, can halve or double a heavy mass.", "Values are capped at 50 mₑ. A heavier mass is only rough, and the interpolation's noise can make it far too light.", "The remaining notes are on the crystal's structure and ground state.", "r²SCAN binds monovalent Cu in oxides too weakly against divalent Cu and the metal, by about 0.1 eV for each Cu atom in our test against measurement. So it makes Cu₂O unstable against CuO and Cu, though the real one is stable.", "Without a U, the gap in r²SCAN+rVV10 of a compound with moments on an open d shell can be several times too narrow.", "r²SCAN+rVV10 can choose the wrong magnetic order, or give one to a crystal that really has none."], "caution": "Some of these results are doubtful; see the notes after them.", "values": {"electron_mass_mₑ": 1.3, "electron_masses_by_direction_mₑ": {"in the ab plane": 0.89, "along c": "over 50"}, "electron_density_of_states_mass_mₑ": 2.8, "effective_density_of_conduction_states_at_300_K_per_cm3": 1.2e+20, "distance_to_the_next_conduction_band_of_its_spin_eV": 2.42, "hole_mass_mₑ": 0.7, "hole_masses_by_direction_mₑ": {"in the ab plane": 0.47, "along c": "over 50"}, "hole_density_of_states_mass_mₑ": 2.9, "effective_density_of_valence_states_at_300_K_per_cm3": 1.2e+20, "distance_to_the_next_valence_band_of_its_spin_eV": 0.39}, "structure": {"cell": {"a": 3.964, "c": 15.933}, "sites": [["Pb", "4e", 0, 0, 0.3929], ["Cu", "2a", 0, 0, 0], ["O", "4c", 0, 0.5, 0], ["Cl", "4e", 0, 0, 0.1802]], "relaxed_in": "r²SCAN+rVV10", "starting_structure": "a calculated one from the Materials Project"}, "ground_state": {"method": "r²SCAN+rVV10", "program": "dft", "energy_above_hull_meV_per_atom": 37, "magnetic_order": "antiferromagnetic"}, "notes_on_the_results": {"notes": ["Electrons: 0.89 mₑ in the ab plane and 1000 along c, with a harmonic mean of 1.33. Their density-of-states mass, with all bands and valleys, is 2.78 mₑ. At the edge's own wavevector, the next band of its spin lies 2.47 eV higher. Among the states within 0.1 eV of the edge, that vertical distance falls to about 2.42 eV.", "Holes: 0.47 mₑ in the ab plane and 1400 along c, with a harmonic mean of 0.70. Their density-of-states mass, with all bands and valleys, is 2.88 mₑ. At the edge's own wavevector, the next band of its spin lies 0.67 eV lower. Among the states within 0.1 eV of the edge, that vertical distance falls to about 0.39 eV.", "HSE06 puts a band edge in another valley, so the masses may differ from these.", "The gap of these bands, 0.80 eV, is well under HSE06's, 2.71, but HSE06 can overstate the gaps of such compounds, so either may be the nearer.", "The magnetic cell is twice as large as the crystal's primitive cell. That folds the bands, so the next band can be the same one, brought from another wavevector."]}, "run_times": {"this_property": ["r²SCAN+rVV10 single point with band energies, 7 runs (14 atoms, 200 k-points, spin-polarised): from 15 s (bands at 1 k-point) to 61 s (bands at 320 k-points) on 16 vCPUs, summing to 4.2 min.", "BoltzTraP2, band interpolation and Boltzmann transport (14 atoms, 12 bands, 748 irreducible k-points): 31 s on 4 vCPUs (AMD EPYC).", "Together these used 69 vCPU-minutes."]}}